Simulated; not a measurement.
{"formula": "ScGaTeO6", "space_group": "P-31c", "property": "phonon spectrum", "method": {"name": "harmonic phonons by finite displacements in r²SCAN", "program": "The DFT code for the forces and phonopy 4.13 for the interpolation, with our own scripts for the force constants and sums", "known_error": "In our tests of r²SCAN on insulators without moments, the highest optical frequency at Γ, without any longitudinal shift, was typically 1.3% from the measured one (91 crystals) and the entropy at 298 K 1.2% (62), with nine in ten within about 6 and 4%, but one soft polar mode was 30% too low."}, "notes": ["The force constants are from frozen waves at 4 distinct wavevectors, on a superlattice that is at least 10 Å across.", "The LO–TO splitting is from Born charges and ε∞ found by perturbation theory with r²SCAN.", "The optical frequencies at Γ are without the shift of the longitudinal modes.", "The sums over the modes are given whether or not the crystal survives to each temperature, and leave out anharmonicity and thermal expansion.", "An instability between the calculated wavevectors could be missed, as could a weak one to a uniform strain.", "The Debye temperature is that of a Debye spectrum with the same mean frequency, and can lie far from the usual one, which rests on the sound waves.", "The dispersion's lines are in the reciprocal axes of the conventional cell, and run from Γ up to the wave that doubles the primitive cell. A point with * is interpolated, which is least sure for the lowest branches, and can make a real mode imaginary. At ζ = 0 the longitudinal modes have their shift for that direction.", "The values leave out spin–orbit coupling.", "The remaining notes are on the crystal's structure and ground state.", "The gap in r²SCAN is typically 20 to 30% too narrow, by our tests."], "values": {"has_imaginary_modes": false, "highest_frequency_cm-1": 761, "optical_frequencies_at_gamma_cm-1": [116, 116, 139, 153, 161, 205, 205, 236, 240, 240, 245, 245, 282, 282, 307, 307, 324, 328, 328, 338, 354, 354, 359, 359, 372, 383, 410, 410, 425, 430, 430, 460, 508, 508, 522, 529, 529, 589, 589, 592, 598, 598, 606, 620, 674, 674, 675, 675, 730, 731, 756], "highest_longitudinal_frequency_at_gamma_cm-1": 761, "frequencies_at_zone_boundary_cm-1": {"A": [75, 75, 75, 75, 108, 108, 147, 147, 228, 228, 228, 228, 260, 260, 260, 260, 309, 309, 317, 317, 317, 317, 358, 358, 358, 358, 359, 359, 414, 414, 419, 419, 419, 419, 520, 520, 520, 520, 531, 531, 594, 594, 594, 594, 600, 600, 675, 675, 675, 675, 730, 730, 759, 759], "M": [94, 117, 117, 127, 148, 155, 170, 186, 198, 203, 219, 237, 246, 252, 258, 264, 266, 279, 288, 307, 307, 309, 315, 337, 340, 359, 363, 370, 406, 418, 459, 462, 462, 467, 469, 470, 505, 510, 520, 525, 591, 612, 622, 627, 628, 633, 643, 644, 657, 662, 727, 735, 736, 737], "L": [114, 114, 123, 123, 139, 139, 187, 187, 205, 205, 218, 218, 242, 242, 253, 253, 276, 276, 310, 310, 314, 314, 322, 322, 350, 350, 368, 368, 409, 409, 460, 460, 466, 466, 473, 473, 509, 509, 518, 518, 599, 599, 618, 618, 635, 635, 643, 643, 662, 662, 730, 730, 737, 737]}, "dispersion_cm-1": {"(ζ, 0, 0)": {"ζ = 0": [0, 0, 0, 116, 116, 139, 153, 161, 205, 206, 236, 240, 240, 245, 265, 282, 282, 307, 324, 328, 328, 338, 345, 354, 359, 359, 359, 372, 383, 410, 425, 430, 430, 449, 460, 508, 522, 529, 529, 584, 589, 592, 598, 598, 606, 620, 629, 674, 675, 675, 730, 731, 756, 761], "ζ = 1/4*": [72, 84, 114, 126, 137, 141, 141, 157, 211, 220, 225, 229, 234, 249, 251, 271, 282, 289, 309, 311, 314, 332, 336, 345, 355, 358, 366, 379, 400, 407, 439, 442, 442, 460, 462, 493, 510, 516, 521, 558, 594, 602, 607, 614, 623, 624, 634, 660, 665, 669, 729, 731, 748, 752], "ζ = 1/2": [94, 117, 117, 127, 148, 155, 170, 186, 198, 203, 219, 237, 246, 252, 258, 264, 266, 279, 288, 307, 307, 309, 315, 337, 340, 359, 363, 370, 406, 418, 459, 462, 462, 467, 469, 470, 505, 510, 520, 525, 591, 612, 622, 627, 628, 633, 643, 644, 657, 662, 727, 735, 736, 737]}, "(ζ, ζ, 0)": {"ζ = 0": [0, 0, 0, 116, 116, 139, 153, 161, 205, 206, 236, 240, 240, 245, 265, 282, 282, 307, 324, 328, 328, 338, 345, 354, 359, 359, 359, 372, 383, 410, 425, 430, 430, 449, 460, 508, 522, 529, 529, 584, 589, 592, 598, 598, 606, 620, 629, 674, 675, 675, 730, 731, 756, 761], "ζ = 1/3*": [121, 121, 128, 131, 141, 141, 170, 170, 212, 213, 213, 234, 243, 243, 250, 266, 266, 267, 303, 303, 315, 315, 320, 329, 344, 344, 365, 365, 416, 419, 461, 461, 464, 464, 472, 475, 487, 507, 521, 521, 610, 617, 617, 623, 624, 624, 642, 642, 663, 663, 731, 731, 734, 735], "ζ = 1/2": [94, 117, 117, 127, 148, 155, 170, 186, 198, 203, 219, 237, 246, 252, 258, 264, 266, 279, 288, 307, 307, 309, 315, 337, 340, 359, 363, 370, 406, 418, 459, 462, 462, 467, 469, 470, 505, 510, 520, 525, 591, 612, 622, 627, 628, 633, 643, 644, 657, 662, 727, 735, 736, 737]}, "(0, 0, ζ)": {"ζ = 0": [0, 0, 0, 116, 116, 139, 153, 161, 205, 205, 240, 240, 245, 245, 282, 282, 285, 307, 307, 324, 328, 328, 354, 354, 359, 359, 370, 372, 383, 410, 410, 425, 430, 430, 508, 508, 522, 529, 529, 543, 589, 589, 592, 598, 598, 606, 674, 674, 675, 675, 730, 731, 756, 761], "ζ = 1/4*": [39, 39, 57, 104, 104, 141, 147, 152, 214, 214, 240, 240, 246, 246, 276, 276, 292, 310, 310, 323, 324, 324, 356, 356, 359, 359, 359, 367, 399, 413, 413, 423, 427, 427, 512, 512, 525, 527, 527, 539, 591, 591, 595, 597, 597, 604, 674, 674, 675, 675, 730, 731, 757, 760], "ζ = 1/2": [75, 75, 75, 75, 108, 108, 147, 147, 228, 228, 228, 228, 260, 260, 260, 260, 309, 309, 317, 317, 317, 317, 358, 358, 358, 358, 359, 359, 414, 414, 419, 419, 419, 419, 520, 520, 520, 520, 531, 531, 594, 594, 594, 594, 600, 600, 675, 675, 675, 675, 730, 730, 759, 759]}}, "density_of_states": {"bin_width_cm-1": 40, "percent_of_modes": [0, 1, 5, 7, 3, 7, 9, 8, 8, 5, 4, 9, 5, 3, 3, 9, 7, 0, 7, 0]}, "mean_frequency_cm-1": 403, "mean_frequency_by_element_cm-1": {"Sc": 253, "Ga": 240, "Te": 264, "O": 478}, "debye_temperature_of_the_mean_frequency_K": 773, "widest_gap_cm-1": 38, "branch_groups": [{"branches": 50, "range_cm-1": [0, 675], "kinetic_energy_percent": {"O": 65, "Ga": 12, "Sc": 12, "Te": 12}}, {"branches": 4, "range_cm-1": [713, 761], "kinetic_energy_percent": {"O": 94}}], "zero_point_energy_meV_per_atom": 74.9, "vibrational_free_energy_meV_per_atom": {"50 K": 75, "100 K": 74, "200 K": 68, "298 K": 55, "600 K": -20, "1000 K": -173}, "vibrational_entropy_J_per_K_mol_atoms": {"50 K": 0.6, "100 K": 3.0, "200 K": 9.6, "298 K": 15.9, "600 K": 30.4, "1000 K": 42.4}, "isochoric_heat_capacity_J_per_K_mol_atoms": {"50 K": 1.6, "100 K": 5.8, "200 K": 13.5, "298 K": 18.0, "600 K": 22.8, "1000 K": 24.1}, "isochoric_specific_heat_at_298_K_J_per_g_K": 0.48, "mean_on_site_force_constant_N_per_m": {"Sc": 193, "Ga": 295, "Te": 772, "O": 242}, "rms_displacement_along_one_axis_at_298_K_Å": {"Sc": 0.065, "Ga": 0.063, "Te": 0.051, "O": 0.07}, "rms_displacement_along_one_axis_at_0_K_Å": {"Sc": 0.041, "Ga": 0.036, "Te": 0.027, "O": 0.052}, "rms_displacement_by_axis_at_298_K_Å": {"Sc": {"c": 0.061, "perpendicular to c": 0.066}, "Ga": {"c": 0.076, "perpendicular to c": 0.056}, "Te": {"c": 0.056, "perpendicular to c": 0.049}, "O": {"c": 0.073, "perpendicular to c": 0.069}}}, "structure": {"cell": {"a": 5.038, "c": 9.15}, "sites": [["Sc", "2b", 0, 0, 0], ["Ga", "2c", "1/3", "2/3", 0.25], ["Te", "2d", "2/3", "1/3", 0.25], ["O", "12i", 0.0082, 0.3543, 0.6342]], "relaxed_in": "r²SCAN", "starting_structure": "a calculated one from the Alexandria database"}, "ground_state": {"method": "r²SCAN", "program": "dft", "energy_above_hull_meV_per_atom": 23, "magnetic_order": "none"}, "notes_on_the_results": {"notes": ["The zone's boundary is listed only where a wave doubles the cell. The softest mode there has 39% of its kinetic energy on Te, 28% on O, 23% on Ga and 10% on Sc, and moves the atoms mostly perpendicular to c."]}, "run_times": {"this_property": ["r²SCAN single point (18 atoms, 96 k-points): 13 s on 4 vCPUs (AMD EPYC).", "r²SCAN single point, 47 runs: from 8 s (18 atoms, 96 k-points) to 24 s (36 atoms, 48 k-points) on 16 vCPUs (AMD EPYC), summing to 13 min.", "r²SCAN DFPT permittivity and Born charges with their ground state (18 atoms, 48 k-points, further k-points of its own for the field's response): 15 s on 16 vCPUs (AMD EPYC).", "phonopy, phonon spectrum and thermal properties from given force constants (18 atoms): 5 s on 4 vCPUs (AMD EPYC).", "phonopy, phonon density of states from given force constants (18 atoms): 3 s on 4 vCPUs (AMD EPYC).", "phonopy, phonon dispersion from given force constants (18 atoms): 2 s on 4 vCPUs (AMD EPYC).", "Together these used 3.7 vCPU-hours."]}}